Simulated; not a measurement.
{"formula": "Cu3Au", "space_group": "Pm-3m", "property": "relaxed structure and ground state", "method": {"name": "optB88-vdW", "program": "VASP 6.6.1", "in_general": "The crystal is relaxed with density functional theory in VASP, a plane-wave PAW code, using optB88-vdW, a nonlocal van der Waals functional, with spin. DFT starts from a learned potential's guess (PET-MAD or PET-OMat) where that lies near the starting structure, and from the starting structure too where the guess goes far. A few collinear magnetic orders are tried wherever a moment survives, and the relaxation keeps the starting symmetry unless such an order lowers it. All this is at 0 K, for perfectly ordered crystals, without zero-point energy, spin–orbit coupling or a Hubbard U. VASP gives the energies, forces and stresses, and our own optimiser moves the atoms and the cell, with the stress corrected for the finite cutoff.", "caveats": ["It also exists as a random alloy. This is the ordered form, which has the same cubic axes."]}, "structure": {"cell": {"a": 3.783}, "sites": [["Cu", "3c", 0, 0.5, 0.5], ["Au", "1a", 0, 0, 0]], "relaxed_in": "optB88-vdW", "starting_structure": "a measured one from the Crystallography Open Database", "before_relaxation": {"space_group": "Pm-3m", "cell": {"a": 3.74}, "sites": [["Cu", "3c", 0, 0.5, 0.5], ["Au", "1a", 0, 0, 0]]}}, "values": {"volume_Å3_per_atom": 13.53, "density_g_per_cm3": 11.89, "formation_energy_eV_per_atom": -0.044, "band_gap_eV": 0.0, "magnetic_order": "none"}, "measured": ["Measured at an unlisted temperature: a = 3.740 Å (Crystal Structures, page 89, 1973; COD 9013496). The relaxed volume is 3.5% larger."], "notes_on_the_results": {"notes": ["Relaxed Cu₃Au: space group Pm-3m, 4 atoms in the primitive cell, 13.53 Å³ per atom, 11.89 g/cm³", "Neighbours: Cu has 8 Cu at 2.67 Å and 4 Au at 2.67 Å [cuboctahedron]. Au has 12 Cu at 2.67 Å [cuboctahedron]. The shortest Au–Au distance is 3.78 Å.", "Formation energy: −0.044 eV per atom, from fcc Cu (space group Fm-3m) and fcc Au (space group Fm-3m).", "Magnetism: no moments. No lower state came from starting with parallel spins.", "Band gap (optB88-vdW): none, so it is a metal. The density of states at the Fermi level, averaged over about 0.1 eV, is 0.27 per eV per atom."]}, "run_times": {"this_calculation": ["VASP, optB88-vdW single point, 3 runs (4 atoms, light settings): from 13 s (500 k-points) to 25 s (500 k-points, spin-polarised) on 16 vCPUs, summing to 57 s.", "The learned potential PET-OMat, finite-difference Hessian to precondition DFT's relaxation, 2 runs (4 atoms): 10 to 11 s each on 4 vCPUs (AMD EPYC).", "VASP, optB88-vdW relaxation, 2 runs (4 atoms, 3 steps): 43 s (500 k-points) and 90 s (2,048 k-points) on 16 vCPUs (Intel Xeon).", "VASP, optB88-vdW single point with band energies (4 atoms, 864 k-points, bands at 85 k-points): 37 s on 16 vCPUs (AMD EPYC).", "Together these used 62 vCPU-minutes."]}}